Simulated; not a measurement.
{"material": "amorphous Ta₀.₉Al₀.₁O₂.₄ on GaN", "family": "amorphous insulators on GaN and silicon carbide", "design": {"channel": "GaN", "host": "Ta", "guest": "Al", "share": 0.1, "nitrogen": 0}, "what": "one cell of amorphous Ta₀.₉Al₀.₁O₂.₄", "formula": "Al3Ta27O72", "method": "Quenched from the melt with the learned potential PET-MAD, which also gave the vibrations, and relaxed with its cell in r²SCAN (our DFT code). The gap with vibrations is from one snapshot, so its difference from the gap at rest is noisy. A gap is at Γ. It passes over one filled level for every 20 anions, and up to as many empty ones that are spread over fewer than ten atoms. The optical permittivity is from r²SCAN in VASP.", "check_against_measurements": {"summary": "Barriers for holes were compared with 18 photoemission values from three groups, mostly of simple oxides on GaN. A change of insulator within one group's values was 0.63 eV off, against 1.03 eV for predicting no change, but among the metal oxides alone it was hardly better than predicting no change. Barriers for electrons failed the same check (1.6 eV off, no better than no change), and oxynitrides, the interface's own dipole and the other properties are unchecked.", "properties": {"barrier for holes": {"bar": "missed, with an error in a change of 0.63 eV, where 0.5 was allowed and predicting no change gives 1.03", "least_change_taken_as_resolved": "0.65 eV"}}, "failed": {"barrier for electrons": "an error in a change of 1.63 eV, against a bar of 0.50 and 1.60 for predicting no change"}}, "known_limit": "Against 12 measured cases on GaN and SiC, ten of this method's conduction edges were within about 0.8 eV, as often high as low. MgO's was about 3 eV too low, and that of an oxide of Al and Ti 1.5 eV too high. So a change in the barrier for electrons between insulators was no better than predicting none.", "caveats": ["By our own rule, a cell is partly crystallised if its cations' strongest Bragg peak is over half a perfect crystal's. Glassy ones have 0.15 to 0.4 of it, and some lie between.", "The hybrid's gaps of these glasses can miss those of real films by about 2 eV either way. Silica's is 9.9 eV against a measured 8.9 (Afanas'ev and Stesmans, 2000), and MgO's barriers on GaN are 2.3 eV for holes and 0.1 for electrons, against a measured 1.2 and 2.8 (Supardan and colleagues, 2019)."], "quench_ps": 13.8, "partly_crystallised": false, "density_g_cm3": 6.537, "optical_permittivity_zz": 3.781, "gap_ev": {"r2scan": 3.895, "hse06": 4.962, "dielectric_dependent_pbe0": 5.864, "dielectric_dependent_pbe0_with_vibrations": 5.678}, "cations": {"Al": {"anions_around": 4.333, "median_bond_angstrom": 1.766}, "Ta": {"anions_around": 5.481, "median_bond_angstrom": 1.954}}, "largest_force_left_ev_angstrom": 0.063, "structure_from_learned_potential": {"lattice_angstrom": [[11.539, 0.0, 0.0], [0.0, 11.539, 0.0], [0.0, 0.0, 11.539]], "sites_fractional": [["O", 0.6108, 0.139, 0.9166], ["O", 0.5605, 0.5104, 0.8269], ["O", 0.1215, 0.3629, 0.9439], ["O", 0.0574, 0.4091, 0.3699], ["Ta", 0.9267, 0.4412, 0.2706], ["Ta", 0.1571, 0.4863, 0.8571], ["O", 0.3357, 0.9648, 0.2638], ["Ta", 0.2833, 0.2399, 0.9112], ["O", 0.5302, 0.6818, 0.537], ["O", 0.119, 0.7395, 0.4037], ["Ta", 0.8559, 0.1876, 0.4529], ["O", 0.1466, 0.9491, 0.6308], ["O", 0.4105, 0.7187, 0.0195], ["O", 0.8748, 0.6887, 0.7575], ["O", 0.5111, 0.375, 0.2392], ["Ta", 0.1654, 0.2978, 0.4438], ["Ta", 0.7764, 0.7579, 0.0561], ["Ta", 0.4785, 0.6392, 0.1612], ["O", 0.6306, 0.7308, 0.1215], ["Ta", 0.757, 0.0544, 0.6588], ["O", 0.203, 0.1925, 0.7548], ["O", 0.4829, 0.0896, 0.4229], ["O", 0.9748, 0.3961, 0.1295], ["Al", 0.5366, 0.149, 0.5544], ["O", 0.199, 0.141, 0.4904], ["O", 0.6888, 0.1168, 0.5133], ["O", 0.8426, 0.0604, 0.3179], ["O", 0.1222, 0.9467, 0.2983], ["O", 0.1802, 0.3154, 0.1667], ["O", 0.3579, 0.0033, 0.7281], ["O", 0.1606, 0.1575, 0.9894], ["O", 0.652, 0.4311, 0.4127], ["O", 0.2161, 0.837, 0.9271], ["Ta", 0.9364, 0.711, 0.4053], ["O", 0.9236, 0.2397, 0.9719], ["O", 0.1502, 0.6193, 0.9477], ["O", 0.926, 0.8487, 0.3291], ["O", 0.153, 0.6841, 0.6668], ["O", 0.4274, 0.4891, 0.6285], ["O", 0.8129, 0.9, 0.1517], ["O", 0.2933, 0.8387, 0.4722], ["Ta", 0.9867, 0.6309, 0.6621], ["Ta", 0.3801, 0.3397, 0.6617], ["Al", 0.673, 0.3805, 0.5584], ["O", 0.9838, 0.7817, 0.5645], ["O", 0.7373, 0.3616, 0.8568], ["O", 0.5757, 0.9721, 0.2014], ["Ta", 0.2466, 0.0869, 0.6431], ["O", 0.767, 0.8988, 0.6821], ["Ta", 0.3727, 0.8022, 0.8922], ["Ta", 0.4877, 0.0754, 0.8377], ["O", 0.8283, 0.3034, 0.3169], ["O", 0.2301, 0.3601, 0.5799], ["O", 0.4257, 0.2449, 0.7997], ["O", 0.3799, 0.7435, 0.2557], ["O", 0.7694, 0.1124, 0.0688], ["O", 0.0087, 0.2174, 0.4396], ["O", 0.8936, 0.0745, 0.5737], ["Ta", 0.1002, 0.765, 0.0358], ["Ta", 0.7238, 0.0439, 0.2009], ["O", 0.7685, 0.692, 0.4268], ["O", 0.5487, 0.3012, 0.5959], ["O", 0.3826, 0.1816, 0.5927], ["Al", 0.7592, 0.7856, 0.7796], ["O", 0.3932, 0.7001, 0.768], ["O", 0.7595, 0.8385, 0.9221], ["O", 0.9548, 0.6061, 0.2847], ["O", 0.7582, 0.6011, 0.9748], ["Ta", 0.6359, 0.6006, 0.4448], ["O", 0.1709, 0.7475, 0.1741], ["O", 0.2916, 0.4137, 0.8002], ["O", 0.3549, 0.5241, 0.1803], ["O", 0.0392, 0.4966, 0.7481], ["O", 0.0076, 0.1321, 0.1829], ["O", 0.5469, 0.5226, 0.063], ["O", 0.8006, 0.1324, 0.7946], ["Ta", 0.7676, 0.2198, 0.9325], ["O", 0.9445, 0.7151, 0.0499], ["O", 0.5785, 0.0743, 0.6893], ["Ta", 0.659, 0.4782, 0.9534], ["O", 0.0398, 0.9163, 0.0789], ["Ta", 0.2539, 0.8276, 0.3082], ["O", 0.9375, 0.569, 0.5263], ["O", 0.6286, 0.7209, 0.7557], ["O", 0.8039, 0.3059, 0.554], ["O", 0.6418, 0.1816, 0.2578], ["O", 0.3978, 0.1924, 0.1906], ["Ta", 0.9857, 0.9714, 0.223], ["Ta", 0.1555, 0.806, 0.5581], ["Ta", 0.0571, 0.2473, 0.078], ["Ta", 0.343, 0.3583, 0.19], ["O", 0.7669, 0.4884, 0.2268], ["Ta", 0.5275, 0.6135, 0.6961], ["O", 0.6902, 0.3383, 0.0669], ["O", 0.5566, 0.6121, 0.3052], ["O", 0.6624, 0.5258, 0.6072], ["O", 0.4893, 0.9153, 0.8921], ["O", 0.2933, 0.3305, 0.352], ["Ta", 0.668, 0.3535, 0.2388], ["O", 0.3487, 0.3402, 0.0207], ["Ta", 0.458, 0.0695, 0.2693], ["O", 0.3674, 0.1063, 0.9501]]}, "structure_after_r2scan": {"lattice_angstrom": [[11.411, -0.118, 0.088], [-0.118, 11.685, -0.279], [0.088, -0.279, 11.665]], "sites_fractional": [["O", 0.6046, 0.1387, 0.9083], ["O", 0.563, 0.5114, 0.8306], ["O", 0.1194, 0.3636, 0.9436], ["O", 0.0583, 0.4071, 0.379], ["Ta", 0.9308, 0.4385, 0.2796], ["Ta", 0.1537, 0.4844, 0.8578], ["O", 0.3387, 0.966, 0.2577], ["Ta", 0.2813, 0.2486, 0.906], ["O", 0.5283, 0.6744, 0.5468], ["O", 0.1204, 0.7486, 0.4042], ["Ta", 0.8528, 0.185, 0.4483], ["O", 0.1322, 0.9593, 0.6358], ["O", 0.4208, 0.7191, 0.0333], ["O", 0.8809, 0.7005, 0.757], ["O", 0.5121, 0.3732, 0.2403], ["Ta", 0.1644, 0.2959, 0.4443], ["Ta", 0.7787, 0.7532, 0.0569], ["Ta", 0.4783, 0.6367, 0.1719], ["O", 0.6375, 0.7251, 0.1329], ["Ta", 0.7556, 0.055, 0.6554], ["O", 0.2013, 0.1995, 0.7479], ["O", 0.4842, 0.095, 0.4146], ["O", 0.9794, 0.3919, 0.1384], ["Al", 0.5377, 0.1484, 0.5506], ["O", 0.1938, 0.1416, 0.4898], ["O", 0.6897, 0.114, 0.5083], ["O", 0.8408, 0.0611, 0.3116], ["O", 0.1209, 0.9517, 0.3017], ["O", 0.1811, 0.3092, 0.1643], ["O", 0.3559, 0.0116, 0.7142], ["O", 0.1553, 0.161, 0.9768], ["O", 0.649, 0.4294, 0.4151], ["O", 0.222, 0.8291, 0.9352], ["Ta", 0.9362, 0.7155, 0.4062], ["O", 0.918, 0.2396, 0.9748], ["O", 0.1558, 0.6152, 0.9533], ["O", 0.9241, 0.8445, 0.3253], ["O", 0.1551, 0.6968, 0.6622], ["O", 0.431, 0.4832, 0.6319], ["O", 0.8168, 0.9019, 0.1491], ["O", 0.2889, 0.8631, 0.4751], ["Ta", 0.9913, 0.6341, 0.6613], ["Ta", 0.3813, 0.3363, 0.6618], ["Al", 0.675, 0.3827, 0.5567], ["O", 0.9803, 0.7855, 0.5647], ["O", 0.7344, 0.3572, 0.8591], ["O", 0.5736, 0.9712, 0.1886], ["Ta", 0.2411, 0.0906, 0.6363], ["O", 0.7665, 0.9045, 0.6883], ["Ta", 0.3784, 0.7906, 0.9056], ["Ta", 0.4784, 0.0719, 0.8294], ["O", 0.8262, 0.3013, 0.3161], ["O", 0.2313, 0.3594, 0.5797], ["O", 0.4249, 0.2475, 0.7962], ["O", 0.3808, 0.7448, 0.267], ["O", 0.7612, 0.1059, 0.057], ["O", 0.0088, 0.2116, 0.4248], ["O", 0.8924, 0.0788, 0.5661], ["Ta", 0.1033, 0.7612, 0.0428], ["Ta", 0.7237, 0.0416, 0.1894], ["O", 0.7684, 0.6897, 0.4322], ["O", 0.5526, 0.2995, 0.5964], ["O", 0.3827, 0.1822, 0.5864], ["Al", 0.7623, 0.7929, 0.7816], ["O", 0.3938, 0.6859, 0.7809], ["O", 0.7583, 0.8327, 0.9284], ["O", 0.962, 0.6022, 0.2919], ["O", 0.7589, 0.5972, 0.974], ["Ta", 0.6343, 0.5967, 0.4492], ["O", 0.1738, 0.7497, 0.1785], ["O", 0.2921, 0.4131, 0.8035], ["O", 0.3562, 0.5203, 0.1895], ["O", 0.0401, 0.5049, 0.7473], ["O", 0.0057, 0.1258, 0.1722], ["O", 0.5485, 0.5205, 0.0696], ["O", 0.8013, 0.1376, 0.7882], ["Ta", 0.7611, 0.2189, 0.931], ["O", 0.9453, 0.7095, 0.0572], ["O", 0.5781, 0.0771, 0.6824], ["Ta", 0.6563, 0.4757, 0.9543], ["O", 0.0453, 0.9111, 0.0835], ["Ta", 0.2554, 0.8362, 0.3125], ["O", 0.942, 0.5731, 0.5246], ["O", 0.632, 0.7218, 0.758], ["O", 0.8057, 0.3088, 0.5475], ["O", 0.6392, 0.1784, 0.252], ["O", 0.3975, 0.1907, 0.1845], ["Ta", 0.9852, 0.9712, 0.2254], ["Ta", 0.151, 0.8172, 0.5603], ["Ta", 0.0536, 0.2432, 0.0757], ["Ta", 0.3442, 0.3541, 0.1903], ["O", 0.7702, 0.4845, 0.2349], ["Ta", 0.5312, 0.6091, 0.7018], ["O", 0.6888, 0.3355, 0.0675], ["O", 0.5559, 0.6109, 0.3121], ["O", 0.6664, 0.5263, 0.6099], ["O", 0.4795, 0.9161, 0.8834], ["O", 0.2919, 0.3244, 0.3499], ["Ta", 0.6706, 0.3504, 0.2372], ["O", 0.3527, 0.3408, 0.0215], ["Ta", 0.4619, 0.0751, 0.2618], ["O", 0.3606, 0.1132, 0.9393]]}, "run_times": ["r²SCAN and HSE06 on the channel's crystal in our DFT code (4 atoms): 11 s on 16 vCPUs (Intel Xeon).", "melt, quench and vibrations of the glass with PET-MAD, 6 runs (102 atoms): 797 to 1,451 s each on 4 vCPUs (AMD EPYC, Intel Xeon).", "r²SCAN relaxation of the glass in our DFT code, 6 runs (102 atoms): 92 to 294 s each on 16 vCPUs (AMD EPYC).", "levels of the glass in our DFT code, once with HSE06 and twice with dielectric-dependent PBE0, 6 runs (102 atoms): 207 to 438 s each on 16 vCPUs (AMD EPYC, Intel Xeon).", "melt and quench of the insulator on the channel with PET-MAD, 10 runs (279 atoms): 1,148 to 1,778 s each on 16 vCPUs (AMD EPYC, Intel Xeon).", "r²SCAN relaxation of the stack in our DFT code, 10 runs (369 atoms): 401 to 1,709 s each on 16 vCPUs (AMD EPYC, Intel Xeon)."]}